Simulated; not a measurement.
{"formula": "BaGeSi3O9", "space_group": "P-6c2", "property": "Bader charges", "method": {"name": "r²SCAN, with Bader's analysis of the density", "program": "our DFT code", "known_error": "In our tests on over 100 crystals, our DFT code's and VASP's mean charges of an element differed by 0.01 e in the median, and by about 0.3 e at most, in perchlorates, where our DFT code's match a calculation with all the electrons."}, "notes": ["Sites are numbered by element in the order of the structure's list, and are given only where an element's atoms differ by 0.05 e or more.", "A Bader charge is not an oxidation state: in a salt it's usually smaller, and in an alloy it also counts how the atoms share the space.", "Our own script averages the atoms' charges, and gives any maximum of the density on a bond between two like atoms of a non-metal or metalloid to those atoms.", "The remaining notes are on the crystal's structure and ground state.", "The gap in r²SCAN is typically 20 to 30% too narrow, by our tests."], "structure": {"cell": {"a": 6.599, "c": 9.572}, "sites": [["Ba", "2a", 0, 0, 0], ["Ge", "2c", "1/3", "2/3", 0], ["Si", "6k", 0.4529, 0.039, 0.25], ["O", "6k", 0.4075, 0.2635, 0.25], ["O", "12l", 0.1013, 0.4281, 0.1097]], "relaxed_in": "r²SCAN", "starting_structure": "a calculated one from the Materials Cloud three-dimensional crystals database, as copied in the data set Massive Atomic Diversity"}, "values": {"mean_charges_e": {"Ba": 1.71, "Ge": 2.68, "Si": 3.33, "O": -1.6}, "charges_of_unlike_sites_e": {"O1": -1.69, "O2": -1.55}, "mean_basin_volumes_Å3": {"Ba": 25.6, "Ge": 5.7, "Si": 2.8, "O": 15.4}}, "ground_state": {"method": "r²SCAN", "program": "our DFT code", "energy_above_hull_meV_per_atom": 0, "magnetic_order": "none"}, "run_times": {"this_property": ["Our DFT code, r²SCAN single point with Bader charges (28 atoms, 144 k-points): 28 s on 4 vCPUs (AMD EPYC)."]}}